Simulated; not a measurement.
{"fragment": "SiHI2", "formula": "SiHI2", "covered_by": "(EtCp)*, 5 in the cell, or 3.4 a nm²", "abbreviations": {"EtCp": "ethylcyclopentadienyl, C7H9"}, "face": "CoSi₂(111)", "about": "Part of a network of reactions for the thermal atomic layer deposition of CoSi2 on itself. The slab was cut from the crystal at rev-vdW-DF2's lattice (a = 5.349 Å), and is 10.7 Å thick, with its lowest 50% of atoms held and Si outermost. In rev-vdW-DF2 it had the lowest surface energy of 18 endings of 9 low-index faces that aren't polar, each in its smallest cell, at chemical potentials midway between those of the film's equilibria with its two neighbouring solids. In rev-vdW-DF2's tests of this slab with Cl, CO and an adatom, a finer k-mesh than the energies' moved an energy of adsorption by up to 0.02 eV (1.6%), a wider cell (where the site was the same) by 0.01 eV (1.2%), and more held layers by 0.09 eV (7.5%), where the percentages are of those energies' mean size.", "method": "Plane-wave PAW DFT in our DFT code. rev-vdW-DF2 made the structures and vibrations, from starts that learned potentials proposed, and r²SCAN+rVV10, optB88-vdW and RPBE are single points on those structures. optB88-vdW is close kin to rev-vdW-DF2, so their agreement shows little. RPBE has no dispersion, so it binds large fragments too weakly, to the slab and to each other. A star marks what is adsorbed. Energies are electronic, with no zero-point energy unless they say so. PET-MAD ran with D3 dispersion. The slab is Co48Si96, with its lowest 72 atoms held, in a cell of 1.49 nm² by 30 Å, with a dipole correction. Its k-mesh is 2×2 shifted for structures and 3×3 shifted for energies, which are extrapolated from a Gaussian smearing of 0.2 eV. Each energy had a search for lower electronic states. rev-vdW-DF2's also tested for a magnet, and the other methods have spin only where it found one. In a bond or a structure the slab's atoms are marked (s) and the layer's (l), and z is from the slab's highest atom under the layer alone. Atoms count as bonded within 1.22 times the sum of their covalent radii plus 0.1 Å, and hollows of different stacking aren't told apart. Wavenumbers are with the slab held still, so by the reduced mass the stretch of a bond to one of its atoms is too low, by up to about half where that atom is much the lighter. The layer is held still too, so the stretch of a heavy atom's bond to one of its light atoms can be several times too low. The layer's copies are spectators, and whatever the equation names is added to them. Every structure has that same count, which stay whole on the slab but are arranged anew, and its energy is taken against the layer alone, as its own search arranged it, which needn't be the lowest way. What is added can squeeze the spectators into the rest of a small cell, which can cost more than on a wide face at this coverage. Only a metal atom that is added, bare or in a complex, may bond to spectators, and not if one of its ligands is their like. Any other bond to one counts as another species, and so as another step. Whether such a layer would form, or last at a process's temperature, isn't tested here.", "the_layer_alone_in_rev-vdW-DF2": {"copies_by_their_bonds": {"C to 1 Co and 1 Si (×2); C to 1 Si": 1, "C to 1 Co and 1 Si; C to 1 Si (×2)": 1, "C to 1 Co; C to 1 Co and 1 Si; C to 1 Si": 1, "C to 1 Co; C to 1 Si (×2)": 1, "C to 1 Si": 1}}, "known_errors": ["Against 9 binding energies of H, O and small molecules on Ru, Rh and Ir, derived from measurements, the mean absolute error was 0.33 eV (29% of the mean size) in rev-vdW-DF2, 0.49 (43%) in r²SCAN+rVV10, 0.33 (29%) in optB88-vdW and 0.29 (25%) in RPBE. In rev-vdW-DF2, all of them were too strong. RPBE's error is mostly that of NH₃ and two alkanes, which it binds too weakly or not at all. In rev-vdW-DF2, 7 differences between them of over 0.2 eV (0.61 on average) were 25% off, and 100% had the right sign. So rev-vdW-DF2 missed our pass mark (0.2 eV and 25%, with differences under 50% off and 85% right in sign). Trends between faces are barely tested. No measured case had a halogen, a precursor or a large ligand, or was on Mo or a compound.", "That check is of clean faces. Among spectators only two values were checked, water's binding among O on Ru and CO's barrier to burning among O on Rh (with 0.44 of a layer, against the measured 0.5), and the mean absolute error was 0.18 eV (20% of the mean size) in rev-vdW-DF2, 0.33 (37%) in r²SCAN+rVV10, 0.18 (21%) in optB88-vdW and 0.27 (30%) in RPBE. These are too few for a pass.", "A lower arrangement may exist. A fragment that is no step's reactant has seldom had such a start.", "Of 161 random states and tops on covered faces, a search twice as long from another seed found one lower by over 0.1 eV for 29 (18%), by 1.12 eV at most, and only a higher one for 25. It found one for 1 of the 2 that had none.", "In 14 random cases with no spin in the narrower cells, VASP's r²SCAN+rVV10 gave the saddles' heights over their two ends within 0.008 eV of this program's on average (1.0% of their mean size), and 0.04 eV at worst."], "search": "The learned potential PET-MAD relaxed 68 starts, and then 64 changes to the lowest. Some were set aside, as two spectators came within bonding distance (9 starts); a spectator rose out of contact with the slab (8 starts); it bonded to a spectator (6 starts); it broke up (3 starts); a spectator broke up (1 start). Another learned potential relaxed the lowest again. DFT relaxed 4 of the proposed structures.", "reaction": "2 HI(g) + SiH4(g) → SiHI2* + 2.5 H2(g)", "its_energy_eV": {"covered": {"rev-vdW-DF2": -1.68, "r²SCAN+rVV10": -1.76, "optB88-vdW": -1.99, "RPBE": -0.24, "range": "1.75 eV, 123% of their mean size (0.31 eV without RPBE)", "signs": "agree"}, "clean": {"rev-vdW-DF2": -2.69, "r²SCAN+rVV10": -2.85, "optB88-vdW": -2.69, "RPBE": -1.65}}, "rise_from_the_clean_face_eV": {"rev-vdW-DF2": 1.01, "r²SCAN+rVV10": 1.09, "optB88-vdW": 0.7, "RPBE": 1.41, "range": "0.71 eV, 67% of their mean size (0.39 eV without RPBE)", "signs": "agree"}, "in_rev-vdW-DF2": {"bonded": "Si to 1 Co and 1 Si", "bonded_on_the_clean_face": "Si to 1 Co and 2 Si", "bonds_to_the_slab_Å": {"Si2–Co(s)": [2.23], "Si2–Si(s)": [2.87]}, "own_bonds_Å": {"I1–Si2": 2.58, "Si2–H3": 1.5, "Si2–I4": 2.59}, "bader_charge_e": -0.16, "bader_charges_e": {"I1": -0.41, "Si2": 1.32, "H3": -0.62, "I4": -0.45}, "work_function_eV": {"the_layer_alone": 3.71, "with_it": 4.19}, "wavenumbers_cm-1": "36 53 57 68 77 102 228 276 329 674 725 2063", "to_the_nearest_spectators_Å": ["I4–H(l) 2.62", "I4–H(l) 2.76", "I1–H(l) 2.90"], "structure_Å": "I1 0.00 0.00 2.75; Si2 2.07 1.04 1.62; H3 3.13 0.26 2.35; I4 2.19 3.06 3.23; Co(s) 2.01 1.16 -0.61; Si(s) 3.09 -0.82 -0.30; H(l) 1.11 5.34 2.51; H(l) 4.74 2.18 2.64; H(l) 0.57 -2.57 3.97"}, "notes": ["Some of the clean face's values are from a cell of another width."], "doubts": ["Some of these results are doubtful; see the notes after them."], "notes_on_the_results": {"doubts": ["In rev-vdW-DF2 2 of 6 starts of SiHI2* on the clean face didn't stay as they were. The lowest of those became SiHI* + I*, 0.36 eV below the given state, which may be short-lived."]}, "run_times": ["a search for a fragment's layers with the learned potential PET-MAD (272 atoms): 11,290 s on 16 vCPUs (AMD EPYC).", "anneals by molecular dynamics, and relaxations with a learned potential, and not DFT (224 atoms): 123 s on one shared H100.", "relaxations with a learned potential, and not DFT, 2 runs (224 to 228 atoms): 2 s each on one shared H100.", "rev-vdW-DF2 relaxation of a slab in our DFT code, 8 runs (224 to 228 atoms): 333 to 1,556 s each on 16 vCPUs (AMD EPYC, Intel Xeon).", "rev-vdW-DF2 single point on a slab in our DFT code, with a search for lower electronic states, 3 runs (224 to 228 atoms): 294 to 541 s each on 32 vCPUs (AMD EPYC, Intel Xeon).", "a search for a fragment's poses with the learned potential PET-MAD (148 atoms): 778 s on 16 vCPUs (AMD EPYC).", "a search for a fragment's poses among spectators with the learned potential PET-MAD (228 atoms): 2,026 s on 16 vCPUs (Intel Xeon).", "r²SCAN+rVV10 single point on a slab in our DFT code, with a search for lower electronic states, 2 runs (224 to 228 atoms): 203 to 232 s each on 32 vCPUs (AMD EPYC).", "optB88-vdW single point on a slab in our DFT code, with a search for lower electronic states, 2 runs (224 to 228 atoms): 67 to 71 s each on 32 vCPUs (AMD EPYC).", "RPBE single point on a slab in our DFT code, with a search for lower electronic states, 2 runs (224 to 228 atoms): 40 to 66 s each on 32 vCPUs (AMD EPYC).", "rev-vdW-DF2 single point on a slab in our DFT code, with a search for lower electronic states (224 atoms): 77 s on 16 vCPUs (Intel Xeon).", "rev-vdW-DF2 force constants of an adsorbate by finite differences in our DFT code (228 atoms): 1,887 s on 16 vCPUs (Intel Xeon)."]}